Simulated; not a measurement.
{"about": "The threshold displacement energy is the least kinetic energy that one atom of a crystal has to be given for a defect to be left behind. It decides which ions and electrons damage the crystal in plasma etching, ion implantation and electron microscopy, and it depends strongly on the direction of the kick.", "case": "C, bonded to 4 C, in C (diamond structure), kicked in one direction (about 3° off [1 1 1], 3° from pointing at a bonded neighbour)", "series": ["Displacing C, bonded to 4 C, in C (diamond structure), as the kick's direction (indexed in cubic axes) changes", "Displacing an atom A, bonded to 4 A, in crystals A of the diamond structure, with the kick's direction fixed (about 3° off [1 1 1], 3° from pointing at a bonded neighbour), as the crystal changes"], "method": "Born–Oppenheimer molecular dynamics in r²SCAN, in VASP (plane waves to 400 eV, the PAW files C_GW_new, the Γ point alone, no spin, and Gaussian smearing of 0.1 eV), in a cell of 184 atoms at the lattice constants of r²SCAN. One atom of the relaxed crystal is given the kick, and our own velocity Verlet integrator moves the atoms on VASP's forces. Friction on the half of the atoms that lie farthest from the kick stands in for the rest of the crystal. A trajectory ends once every atom is back on a site of its own element, though not necessarily its first one, or once the damage has stopped changing. What is left is then relaxed, and counts as damage if an atom is still out of place and the cell lies over 0.5 eV above the perfect one. The kick is raised in strides of 20%, or more while no atom gets far, and the first stride that leaves damage is halved. Where an atom first went over 1.8 bonds and came back, at under two thirds of the threshold, the kicks 9.5% on either side are tried too.", "limits": "The nuclei are classical and start at rest, with no thermal or zero-point motion, which would blur the threshold. The electrons stay in their lowest state without spin, so excited states and doping play no part. The cell as a whole is neutral, though a vacancy and an interstitial in it can take opposite charges. Damage counts as lasting if it's still there at the end, however small the barrier to its healing, so much of it may not survive at room temperature. A stronger kick doesn't always leave more damage, and a narrow window of damage can be missed between the kicks that were tried, or below them.", "tests_of_the_method": "The cell's size, the friction and the rules for ending a trajectory were tested without DFT, on 180 thresholds in eight classical models of Si, diamond, SiC, GaN, CdTe, quartz and MgO, against longer runs in cells of about 4,000 atoms with no friction, and with the damage relaxed in both. Of the thresholds for any damage, 60% were the same and 86% within 20%, but 8% differed by over a factor of 1.5, and those for a vacancy and an interstitial did about as well. In the same models a search in steps of 9.5% found a lower window of damage in a tenth of the cases, a median 30% lower. The PAW files' errors at short range are from two free atoms' energy in r²SCAN, in VASP at 400 eV, less that with all electrons, in PySCF. Of 24 relaxed vacancy–interstitial pairs that were drawn at random (in Al2O3, AlN, GaAs, Ge, MgO, Si3N4, SiC, SiGe, SiO2), and run for 0.5 ps at about 250 K, 24 lasted. ", "lab_check": "In tetrahedral semiconductors this method passed its check against measurements. It sets r²SCAN's least threshold for a vacancy and an interstitial, over 10 to 16 directions, against one study's least threshold for each atom, as measured by irradiation with electrons: Si in Si, 10.4 against 12.9 eV (−19%, Loferski and Rappaport, Phys. Rev. 111, 432 (1958)); Ge in Ge, 9.52 against 14.5 eV (−34%, Loferski and Rappaport, Phys. Rev. 111, 432 (1958)); C in diamond, 31.1 against 35 eV (−11%, Phys. Rev. B 14, 3690 (1976)); C in SiC (3C), 18 against 21 eV (−14%, Limoge, C. R. Physique 9, 370 (2008)); As in GaAs, 10.4 against 10 eV (+4%, Barry et al., IEEE Trans. Nucl. Sci. 37, 1726 (1990)); P in InP, 10.4 against 8 eV (+30%, Massarani and Bourgoin, Phys. Rev. B 34, 2470 (1986)); Ga in GaN, 23.7 against 19 eV (+25%, IEEE Trans. Nucl. Sci. (2002)). The median error is 19%, against a pass mark of 25%. Of the 13 pairs whose measured values differ by a factor of 1.5 or more, 11 are in the right order, against a mark of 80%, and the error in their log ratios is 32% of those ratios' size, against a mark of 50%. Our rule for an empty site was changed after InP's first results had been seen. That is 7 of the 14 atoms that were planned, and the rest were left out for their cost and their little use in chips. Indium in InP wasn't among them, as its two measurements disagree (3 to 4 eV, and 6.7), but our 10.4 eV is at least 55% over both, and with 6.7 the pairs' order would just miss its mark. Our damage may be among any element and has to last only a picosecond or less, whereas a measurement is put down to one element, and sees only defects that last far longer.", "crystal_in_r²SCAN": {"name": "C (diamond structure)", "axes_in_which_directions_are_indexed_Å": {"a": [3.558, 0.0, 0.0], "b": [0.0, 3.558, 0.0], "c": [0.0, 0.0, 3.558]}, "volume_per_atom_Å³": 5.63, "masses_Da": {"C": 12.01}, "shortest_distance_between_the_supercell's_images_Å": 11.0, "the_struck_atom's_bonds_Å": {"C": [1.54, 1.54, 1.54, 1.54]}, "the_struck_atom's_Bader_charge": 0.0, "mean_Bader_charges": {"C": 0.0}}, "direction": {"name": "about 3° off [1 1 1], 3° from pointing at a bonded neighbour", "unit_vector": [0.619, 0.559, 0.552], "atoms_near_its_line": [{"element": "C", "ahead_Å": 1.54, "aside_Å": 0.08}, {"element": "C", "ahead_Å": 2.08, "aside_Å": 1.41}, {"element": "C", "ahead_Å": 2.1, "aside_Å": 1.39}, {"element": "C", "ahead_Å": 3.62, "aside_Å": 1.39}, {"element": "C", "ahead_Å": 3.63, "aside_Å": 1.35}, {"element": "C", "ahead_Å": 4.18, "aside_Å": 1.24}]}, "threshold_displacement_energy_in_r²SCAN": {"for_any_lasting_damage": {"eV": 34.2, "between_eV": [32.6, 35.7]}, "for_a_vacancy_and_an_interstitial": {"eV": 34.2, "between_eV": [32.6, 35.7]}, "about": "Each is the middle of the two kicks that it lies between. The second needs an empty site: one that is left over when as many sites as possible are each given an atom of their own, within 0.8 of their shortest bond, or 0.65 for an atom of another element that has a nearer site. The second is usually sought up to three times the first, or 153 eV. The first also counts switched bonds and swapped atoms, if they cost over 0.5 eV. Either counts damage among any of the crystal's elements, and not only the struck one."}, "kicks_tried_in_r²SCAN": [{"kick_eV": 11.9, "outcome": "no damage: the crystal healed", "farthest_move_of_the_struck_atom_Å": 0.56, "most_kinetic_energy_of_another_atom_eV": 5.1, "fs": 61, "steps": 36, "drift_in_energy_as_percent_of_the_kick": 1.1}, {"kick_eV": 17.2, "outcome": "no damage: the crystal healed", "farthest_move_of_the_struck_atom_Å": 0.63, "most_kinetic_energy_of_another_atom_eV": 8.5, "fs": 62, "steps": 44, "drift_in_energy_as_percent_of_the_kick": 0.4}, {"kick_eV": 24.8, "outcome": "no damage: the crystal healed", "farthest_move_of_the_struck_atom_Å": 0.71, "most_kinetic_energy_of_another_atom_eV": 13.8, "fs": 61, "steps": 53, "drift_in_energy_as_percent_of_the_kick": 0.2}, {"kick_eV": 29.7, "outcome": "no damage: the crystal healed", "farthest_move_of_the_struck_atom_Å": 0.75, "most_kinetic_energy_of_another_atom_eV": 17.4, "fs": 63, "steps": 59, "drift_in_energy_as_percent_of_the_kick": 0.7}, {"kick_eV": 32.6, "outcome": "no damage: the crystal healed", "farthest_move_of_the_struck_atom_Å": 0.78, "most_kinetic_energy_of_another_atom_eV": 19.8, "fs": 58, "steps": 64, "drift_in_energy_as_percent_of_the_kick": 0.1}, {"kick_eV": 35.7, "outcome": "damage (empty sites: 1 C; atoms between sites or sharing one: 2 C)", "farthest_move_of_the_struck_atom_Å": 0.8, "most_kinetic_energy_of_another_atom_eV": 22.1, "stored_energy_eV": 16.63, "fs": 168, "steps": 87, "drift_in_energy_as_percent_of_the_kick": -0.3}], "course_of_the_weakest_damaging_kick_in_r²SCAN": {"kick_eV": 35.7, "columns": ["fs", "the struck atom's distance from its site, Å", "its kinetic energy, eV", "the cell's potential energy, eV"], "rows": [[2.45, 0.55, 22.34, 12.56], [3.79, 0.75, 5.05, 22.54], [5.23, 0.8, 0.22, 14.07], [7.05, 0.75, 1.43, 12.69], [11.37, 0.48, 4.5, 20.13], [16.95, 0.17, 5.45, 25.53], [23.73, 0.58, 1.91, 28.22], [35.57, 0.61, 1.25, 27.35], [54.54, 0.31, 0.26, 25.89], [81.93, 0.18, 0.27, 24.05], [121.56, 0.06, 0.04, 22.95]], "highest_potential_energy": {"eV": 28.57, "as_percent_of_the_kick": 80, "fs": 25.8, "the_struck_atom's_distance_from_its_site_Å": 0.67}, "most_kinetic_energy_of_another_atom": {"element": "C", "eV": 22.15, "fs": 5.8}, "closest_approaches_Å": {"C–C": 0.91}, "error_of_the_PAW_files_for_two_free_atoms_that_close_as_percent_of_the_kick": {"C–C": 0.2}}, "what_it_leaves_in_r²SCAN": {"kick_eV": 35.7, "the_struck_atom_ends": "on its own site, 0.1 Å from its start", "empty_sites": [{"element": "C", "from_the_struck_atom's_site_Å": 1.54}], "atoms_out_of_place": 2, "those_atoms": [{"atom": "another C (number 119)", "moved_Å": 2.15, "nearest_site": "C", "from_that_site_Å": 0.55, "from_the_nearest_empty_site_or_its_periodic_image_Å": 2.15, "shares_that_site_with_number": 151, "neighbours_Å": [["C", 1.3], ["C", 1.48], ["C", 1.48], ["C", 1.55]]}, {"atom": "another C (number 151)", "moved_Å": 0.77, "nearest_site": "C", "from_that_site_Å": 0.77, "from_the_nearest_empty_site_or_its_periodic_image_Å": 2.89, "shares_that_site_with_number": 119, "neighbours_Å": [["C", 1.3], ["C", 1.31], ["C", 1.37]]}], "atoms_that_took_a_like_atom's_site": 0, "stored_energy_eV": 16.63, "stored_as_percent_of_the_kick": 47}, "energies_by_method": {"about": "Single points in VASP, without spin, on the r²SCAN structures from the kick of 35.7 eV, each less the perfect cell's energy in the same method. They show how far the methods agree on the energies behind the threshold, and aren't thresholds themselves.", "potential_energy_of_its_highest_frame": {"r²SCAN": {"eV": 28.57}, "PBEsol": {"eV": 27.1, "percent_over_r²SCAN": -5.1}, "RPBE": {"eV": 27.54, "percent_over_r²SCAN": -3.6}, "HSE06": {"eV": 29.25, "percent_over_r²SCAN": 2.4}, "with_other_settings": {"r²SCAN on four k-points": {"eV": 28.64, "percent_over_r²SCAN": 0.3}}, "the_methods_agree_on_its_sign": true}, "energy_stored_in_the_relaxed_damage": {"r²SCAN": {"eV": 16.64}, "PBEsol": {"eV": 15.93, "percent_over_r²SCAN": -4.2}, "RPBE": {"eV": 16.25, "percent_over_r²SCAN": -2.3}, "HSE06": {"eV": 17.44, "percent_over_r²SCAN": 4.8}, "with_other_settings": {"r²SCAN on four k-points": {"eV": 16.8, "percent_over_r²SCAN": 1.0}}, "the_methods_agree_on_its_sign": true}, "spin": "In r²SCAN, from parallel moments on the atoms around the damage, spin lowers its energy by 0.81 eV (5%), with a net moment of 2.0 μB."}, "projectiles_from_r²SCAN's_threshold_for_any_damage": {"about": "The least energy with which each could hand a free atom of this element 34.2 eV, in one head-on collision. These aren't a real ion's thresholds: it loses energy on its way in and pushes on several atoms at once, but in a compound can hand on more by way of another element's atom.", "ions_eV": {"H": 120.0, "He": 45.6, "B": 34.3, "F": 36.0, "Ar": 48.1, "As": 71.8, "Xe": 111.0}, "electron_keV": 162.0}, "structures": {"about": "Lengths are in Å, positions are Cartesian, and atoms are counted from 0.", "primitive_cell": {"symbols": ["C", "C"], "cell": [[0.0, 1.7788, 1.7788], [1.7788, 0.0, 1.7788], [1.7788, 1.7788, 0.0]], "positions": [[2.6682, 2.6682, 2.6682], [0.0, 0.0, 0.0]]}, "struck_atom_of_the_primitive_cell": 0, "supercell_in_primitive_vectors": [[-5, 2, 3], [3, 3, -2], [-4, 2, -2]], "struck_atom_of_the_supercell": {"number": 0, "starts_at": [11.562, -9.783, -4.447]}, "supercell_after_the_kick_of_35.7_eV": {"symbols": ["C", "C", "C", "C", "C", "C", "C", "C", "C", "C", "C", "C", "C", "C", "C", "C", "C", "C", "C", "C", "C", "C", "C", "C", "C", "C", "C", "C", "C", "C", "C", "C", "C", "C", "C", "C", "C", "C", "C", "C", "C", "C", "C", "C", "C", "C", "C", "C", "C", "C", "C", "C", "C", "C", "C", "C", "C", "C", "C", "C", "C", "C", "C", "C", "C", "C", "C", "C", "C", "C", "C", "C", "C", "C", "C", "C", "C", "C", "C", "C", "C", "C", "C", "C", "C", "C", "C", "C", "C", "C", "C", "C", "C", "C", "C", "C", "C", "C", "C", "C", "C", "C", "C", "C", "C", "C", "C", "C", "C", "C", "C", "C", "C", "C", "C", "C", "C", "C", "C", "C", "C", "C", "C", "C", "C", "C", "C", "C", "C", "C", "C", "C", "C", "C", "C", "C", "C", "C", "C", "C", "C", "C", "C", "C", "C", "C", "C", "C", "C", "C", "C", "C", "C", "C", "C", "C", "C", "C", "C", "C", "C", "C", "C", "C", "C", "C", "C", "C", "C", "C", "C", "C", "C", "C", "C", "C", "C", "C", "C", "C", "C", "C", "C", "C"], "cell": [[8.894, -3.5576, -5.3364], [1.7788, 1.7788, 10.6728], [0.0, -10.6728, -3.5576]], "positions": [[11.53, -9.82, -4.51], [8.9, -12.45, -7.12], [9.79, -9.78, -2.67], [7.11, -12.44, -5.34], [11.42, -7.85, -2.51], [8.9, -10.67, -5.34], [11.57, -9.78, -0.9], [8.9, -12.44, -3.56], [8.0, -8.0, -2.66], [5.34, -10.68, -5.34], [9.73, -6.19, -2.67], [7.12, -8.9, -5.33], [11.55, -4.45, -2.65], [8.89, -7.11, -5.34], [9.73, -8.01, -0.85], [7.12, -10.67, -3.56], [11.33, -6.03, -0.69], [8.9, -8.89, -3.55], [11.55, -7.98, 0.89], [8.9, -10.67, -1.78], [6.22, -8.01, -0.89], [3.56, -10.68, -3.55], [7.99, -6.22, -0.88], [5.34, -8.9, -3.56], [9.72, -4.38, -0.88], [7.11, -7.12, -3.55], [11.56, -2.66, -0.89], [8.87, -5.32, -3.56], [7.99, -8.01, 0.9], [5.33, -10.68, -1.78], [9.72, -6.21, 0.95], [7.11, -8.9, -1.78], [11.55, -4.41, 0.93], [8.87, -7.11, -1.77], [9.78, -8.01, 2.67], [7.11, -10.68, 0.0], [11.56, -6.22, 2.67], [8.87, -8.9, 0.02], [11.56, -8.0, 4.44], [8.9, -10.68, 1.78], [4.45, -6.23, -0.9], [1.78, -8.89, -3.56], [6.24, -4.44, -0.91], [3.56, -7.12, -3.56], [8.0, -2.65, -0.9], [5.34, -5.34, -3.56], [9.79, -0.88, -0.89], [7.11, -3.55, -3.56], [4.45, -8.0, 0.89], [1.78, -10.67, -1.78], [6.23, -6.23, 0.89], [3.56, -8.9, -1.78], [8.0, -4.44, 0.89], [5.33, -7.12, -1.78], [9.78, -2.65, 0.9], [7.11, -5.33, -1.79], [11.57, -0.88, 0.89], [8.87, -3.52, -1.78], [6.24, -8.03, 2.67], [3.55, -10.67, 0.0], [8.0, -6.24, 2.69], [5.33, -8.9, 0.0], [9.78, -4.44, 2.68], [7.1, -7.12, 0.0], [11.56, -2.65, 2.68], [8.87, -5.32, 0.01], [8.02, -8.02, 4.45], [5.33, -10.69, 1.77], [9.79, -6.23, 4.45], [7.11, -8.91, 1.78], [11.56, -4.45, 4.45], [8.86, -7.12, 1.81], [9.79, -8.0, 6.23], [7.11, -10.68, 3.55], [11.56, -6.23, 6.23], [8.9, -8.9, 3.56], [4.53, -4.41, 0.81], [1.78, -7.11, -1.78], [6.28, -2.67, 0.85], [3.56, -5.34, -1.78], [8.01, -0.88, 0.89], [5.33, -3.56, -1.79], [4.55, -6.31, 2.72], [1.78, -8.89, 0.0], [6.27, -4.47, 2.65], [3.56, -7.1, 0.01], [8.01, -2.66, 2.67], [5.33, -5.34, -0.01], [9.79, -0.88, 2.67], [7.13, -3.55, -0.02], [6.28, -6.27, 4.46], [3.56, -8.89, 1.78], [8.01, -4.45, 4.45], [5.34, -7.12, 1.78], [9.78, -2.66, 4.45], [7.13, -5.35, 1.77], [11.56, -0.88, 4.45], [8.9, -3.55, 1.78], [8.01, -6.23, 6.23], [5.34, -8.9, 3.56], [9.78, -4.44, 6.23], [7.14, -7.14, 3.57], [11.56, -2.67, 6.23], [8.89, -5.34, 3.57], [2.67, -2.68, 0.89], [0.0, -5.34, -1.78], [4.45, -0.9, 0.89], [1.78, -3.56, -1.77], [6.22, 0.89, 0.89], [3.56, -1.78, -1.78], [4.57, -2.72, 2.56], [1.79, -5.34, 0.01], [6.23, -0.9, 2.66], [3.57, -3.58, 0.01], [8.0, 0.89, 2.67], [5.34, -1.78, -0.01], [4.57, -4.55, 4.41], [1.8, -7.09, 1.78], [6.24, -2.68, 4.44], [3.94, -3.85, 3.28], [8.01, -0.89, 4.44], [5.42, -3.58, 1.7], [9.78, 0.89, 4.45], [7.13, -1.78, 1.77], [4.45, -6.23, 6.22], [1.78, -8.88, 3.56], [6.23, -4.45, 6.22], [3.57, -7.1, 3.54], [8.0, -2.67, 6.22], [5.43, -5.43, 3.56], [9.78, -0.89, 6.22], [7.13, -3.57, 3.55], [11.56, 0.89, 6.22], [8.9, -1.77, 3.56], [6.22, -6.23, 8.0], [3.56, -8.89, 5.34], [8.0, -4.45, 8.0], [5.35, -7.13, 5.34], [9.77, -2.65, 8.0], [7.13, -5.35, 5.34], [11.56, -0.88, 8.0], [8.89, -3.56, 5.34], [4.44, 0.88, 2.67], [1.78, -1.78, 0.0], [4.43, -0.91, 4.44], [1.75, -3.53, 1.76], [6.22, 0.88, 4.45], [3.57, -1.81, 1.78], [4.43, -2.68, 6.21], [1.75, -5.35, 3.59], [6.22, -0.9, 6.22], [2.84, -3.35, 3.76], [8.01, 0.88, 6.23], [5.35, -1.81, 3.54], [4.45, -4.45, 8.0], [1.78, -7.11, 5.34], [6.22, -2.67, 8.0], [3.57, -5.33, 5.31], [8.0, -0.89, 8.0], [5.35, -3.57, 5.31], [9.79, 0.89, 8.0], [7.12, -1.78, 5.33], [2.67, 2.66, 2.66], [0.0, 0.0, 0.0], [4.44, 0.89, 6.23], [1.67, -1.68, 3.58], [4.44, -0.89, 8.0], [1.67, -3.53, 5.44], [6.23, 0.88, 8.0], [3.52, -1.74, 5.38], [4.45, -2.67, 9.78], [1.78, -5.33, 7.11], [6.23, -0.89, 9.78], [3.55, -3.56, 7.11], [8.0, 0.9, 9.78], [5.33, -1.78, 7.1], [4.45, 2.66, 8.01], [1.76, 0.03, 5.35], [4.45, 0.88, 9.79], [1.76, -1.77, 7.14], [6.23, 2.66, 9.79], [3.55, 0.02, 7.13], [4.45, 2.66, 11.56], [1.78, 0.01, 8.9]]}}, "run_times": ["r²SCAN relaxation of the crystal's own cell in VASP (2 atoms): 37 s on 16 vCPUs (AMD EPYC).", "r²SCAN relaxation in VASP (184 atoms): 259 s on 32 vCPUs (AMD EPYC).", "a leg of a r²SCAN trajectory in VASP, 9 runs (184 atoms): 443 to 3,916 s each on 32 vCPUs (AMD EPYC, Intel Xeon).", "r²SCAN relaxation after a trajectory, in VASP (184 atoms): 814 s on 32 vCPUs (AMD EPYC).", "single points in VASP (r²SCAN, PBEsol, RPBE), 3 runs (184 atoms): 99 to 264 s each on 32 vCPUs (AMD EPYC, Intel Xeon).", "single point in VASP (r²SCAN), 4 runs (184 atoms): 162 to 1,187 s each on 32 vCPUs (AMD EPYC, Intel Xeon).", "single points in VASP (r²SCAN, HSE06), 3 runs (184 atoms): 513 to 1,198 s each on 32 vCPUs (AMD EPYC).", "r²SCAN single point in VASP, with Bader's charges by critic2 (184 atoms): 113 s on 32 vCPUs (AMD EPYC)."]}